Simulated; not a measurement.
{"film": "amorphous In–W oxide (In:W = 5:1)", "defect": "a proton", "series": "Protons in whole cells of amorphous oxides, from film to film", "method": "Plane-wave PAW DFT in our DFT code, at the one k-point (¼, ¼, ¼) and at the film's own fixed lattice. r²SCAN found the structures, with the middle of a smooth cutoff at 330 eV in the searches and then at 540 eV. HSE06, DD-PBE0 and HISS are single points at those structures, at 510 eV. DD-PBE0 has 1/ε∞ = 0.258 of exact exchange, by the film's calculated ε∞, and HISS is a double range-separated hybrid. An even number of electrons was relaxed without spin, and then tested for a lower magnetic state in r²SCAN, but in the hybrids' single points only where W has about a fifth or more of r²SCAN's highest filled level. \"HSE06, relaxed\" has each structure converged again in HSE06. The search alone was at the k-point (½, ½, ½). A site is named by the metals about its O in the perfect film. The proton was relaxed from three starts on every O, and from more on the lower ones, with no anneal of the film. The hydride was relaxed in holes throughout the cell, and again about the lowest. No search was made for single electrons on one or two W ions, which r²SCAN may not hold. A minimum or a hop wasn't kept if its atoms that move over 0.5 Å are 20 or more, and form a chain across the cell, and so join their own images. A glass can relax for good when it's disturbed. So at low or limiting minima the defect was undone and the film relaxed, and any gain of over 0.05 eV was added back there, and at each minimum that is nearer to that film than to the first. That test can miss a gain, so a low site may still owe some of its depth to one. It can also find a gain that a form hadn't taken, which puts that form too high. At −1, H was also searched throughout the cell as a hydroxyl beside two electrons that metals trap, mostly by drawing two metals together as the O between them made way, or by making room for a lone pair on any Sn, Sb or Ge. That search was at (¼, ¼, ¼), and passed over any form whose undoing left the glass itself lower. Each such form has its own correction for images. It had no hops, so how fast it arises is unknown. Hops between those minima were then tried in rounds, the likeliest to carry the flow first, by nudged elastic bands or from guessed saddles, and each saddle was converged and relaxed down both sides. It gets the lesser of their gains, and lies no lower than either. A converged elastic band also joins its own ends, at its top, and a low one that failed to was run longer, with twice the images. A band can step over a narrow saddle or a gain, or pass through a minimum or a hop that spans the cell, and so may join its ends too low. The search paired only minima whose O lie within 3.5 Å in the perfect film, and tried at most two hops between two O. But the film can shift two O together, so a last stage also allowed pairs whose O lie further apart, and any hop that was guessed to be low. It tried those that were likely to lower the way across, in up to six rounds. The long-range barrier is the top of the lowest way that was found from a site to its own periodic image, over the cell's lowest site, without the zero-point energy. The diffusivity D is that of one defect in equilibrium on the whole periodic network, as the mean of three axes. The search aims at the lowest way in any direction, so D is often that of one channel, which repeats from cell to cell. Rates are from harmonic transition-state theory with quantum modes and no thermal expansion, times Skodje and Truhlar's tunnelling factor for a parabolic barrier. A prefactor is one saddle's rate divided by exp(−barrier/kT), so it includes the zero-point energy, which the barrier leaves out. Every method's rate has r²SCAN's prefactor, in which any other mode within 15 cm⁻¹ of zero counts as 15. The modes are the whole cell's, at the search's settings. A site's share of the time includes its vibrations' free energy, and a rate from the lowest site counts only for that site's share. Only the sites and saddles that matter most were converged at 540 eV, and have their own hybrids and modes. The rest keep the search's energies, moved as those moved on average, though a hybrid can reorder them by a few tenths of an eV. A step's free energy is never taken as lower than that of either end. Where unconverged minima more than halved D in that way, the weightiest were converged too. A missed hop would make D too low, and a missed deeper site too high. A real film also has rarer and deeper sites than one cell, and other defects that trap, so fewer defects should move more slowly there. A formation energy has the Fermi level at the same method's conduction edge, with the atoms at rest, counts O from ½O₂ and H from ½H₂, and has Kumagai and Oba's correction for a charge's images, as the mean over the cell's converged structures at that charge. The level is the Fermi level at which the lowest forms that were found at the two charges tie, wherever they lie in the cell. It's counted from that edge, so one in the gap is negative. D at the edge is for the Fermi level at the conduction edge, if the proton freely becomes the cell's lowest hydride or, where that was searched, its lowest hydroxyl beside two trapped electrons, which are assumed not to move. It counts H's own three modes in each. A hydride can in fact hop, which may raise it by several decades where the (+1/−1) level is in the gap, while a lower form at −1 would lower it. A metal counts as bonded to O and to H within 2.65 and 2.45 Å for In and 2.55 and 2.25 Å for W. A bond to O is broken or made if it passes that by 0.15 Å on both sides. Each quantity is over those cells that have it.", "film's_making": "The film is modelled by 6 cubic and periodic cells of 165 atoms, with no surface and no hydrogen of their own. They're fully oxidised (In at +3, W at +6), so no cation dopes them, and they have no carriers. A learned potential cooled each from a melt, at 30 K/ps from 1,900 to 700 K, at no pressure. Its cations began mixed at random, and cells so small can't show whether they would separate. r²SCAN relaxed the cells to zero pressure, though a cube keeps a shear stress, mostly of 1 to 2 GPa, and aged them: it put a vacancy (neutral, and +2) or a proton at each O, or a hydride beside each metal atom, relaxed, undid that and relaxed again, and kept forms that were over 0.04 eV lower with no O–O or metal–metal bond. A wider search can still find lower ones. A sputtered or ALD film isn't made so, and its structure may differ.", "known_errors": {"sites": "The following tests are of the same methods in amorphous In–Ga–Zn oxides, and not in this film. In six cells of different compositions, r²SCAN's search for the proton went on with more starts at every O and about 70% more hops, which lowered the lowest site in one, by 0.06 eV. An anneal by a learned potential, of 32 ps at up to 900 K, then led to a deeper site in two, by 0.12 and 0.18 eV (9 and 15% of the long-range barrier), or in all six, by up to 0.5, if changes that span the cell count. None of those cells was of lowered density. Some of a site's depth in a hybrid may be a gain of the film's that r²SCAN lacks. The remaining tests were of defects at single sites in such films. Forms in five compositions were relaxed again in cells eight times as large, in r²SCAN at the lower cutoff and with no new search. Some bare vacancies then gave their electrons to the band, and fell by 0.4 to 1.5 eV (30% of r²SCAN's gap or more), so the small cell can hold forms that a film wouldn't. They were all three neutral ones whose filled level lay within 0.3 eV of the conduction edge, three of 13 from there to 0.7, and seven of nine at +1 within 0.6, but none of 13 deeper forms. With electrons kept at the defect, 39 levels moved by 0.05 eV (root mean square; 4% of that gap), and 81 formation energies by 0.06, but 20 others, in which more than five atoms move over 0.5 Å, by 0.18 (15%). At the same structures, 16 r²SCAN levels differed in VASP by 0.04 eV, and 40 formation energies by 0.07 (root mean squares; 3 and 5% of the gap). From each method's conduction edge, 29 levels lay on average 0.57 eV higher in r²SCAN than in the RPA with G₀W₀'s edge, and 0.40 higher in HSE06 (19 and 14% of G₀W₀'s gap). DD-PBE0's and HISS's differed from the RPA's by 2 and 5% of it (root mean squares), though their gaps are 17% wider. Those tests were made before the hydroxyl was searched at −1. With about twice the starts its energy stayed within 0.05 eV at 17 of 24 sites, fell at six, by up to 0.3 eV (about 25% of r²SCAN's gap), and rose at one, by 0.4. A site then also starts from the whole cell's other minima, which lowered about one in eight, by a median of 0.3 eV and up to 1.2. Others may be missed by as much. In cells eight times as large, 20 forms with two electrons trapped beside one H were relaxed again too. Five of the nine whose filled level lay over r²SCAN's conduction edge or within 0.3 eV of it gave them to the band, but none of 11 deeper ones. With their electrons kept, their levels moved by 0.05 eV (root mean square; 3% of r²SCAN's gap). With the hydroxyl, 13 r²SCAN levels differed in VASP by 0.02 eV (2% of the gap), and 11 lay on average 0.57 eV over the RPA's, HSE06's 0.36 over, DD-PBE0's 0.04 under and HISS's 0.06 over (19, 12, 1 and 2% of G₀W₀'s gap). The correction for images puts its whole charge at the H, which by a model of two point charges lowers its level by about 0.02 eV.", "diffusion": "The following tests are of the same methods in amorphous In–Ga–Zn oxides, and not in this film. In six cells of different compositions, r²SCAN's search went on with more starts at every O and about 70% more hops, but within its limits on which minima it pairs. That moved the barrier by at most 0.04 eV (3%), and D at 300 °C by at most 0.4 of a decade. An anneal by a learned potential, of 32 ps at up to 900 K, then led to a deeper site in two, by 0.12 and 0.18 eV (9 and 15% of the barrier, and about a decade in D), or in all six, by up to 0.5, if changes that span the cell count. In 14 cells the lowest site and the two weightiest saddles were converged again in a cell eight times as large, in r²SCAN at the lower cutoff and with no new search. The heights of 27 saddles moved by 0.12 eV (root mean square; 9% of the mean barrier), and by up to 0.3, while 1 didn't converge. None of those cells was of lowered density. Some of a site's depth in a hybrid may be a gain of the film's that r²SCAN lacks. The remaining tests were of single hops in such films. At the full cutoff and with opposite finite differences, 12 hops' r²SCAN prefactors moved by 0.08 of a decade (root mean square; 20%), but the harmonic approximation itself wasn't tested. At the same structures, 31 r²SCAN barriers differed in VASP by 0.05 eV (root mean square; 6%). Against the RPA at the same structures, 36 barriers of defects with H were on average 12% lower in r²SCAN, and 7 to 8% in HSE06 and DD-PBE0, while HISS's scattered by 12%. For 24 of bare vacancies, the root mean square difference was 5% in HSE06 and DD-PBE0, 10% in r²SCAN and 14% in HISS."}, "lab_check": {"sites": "Nothing that this method gives for defects in this film has been checked against measurements. Against six measured amorphous oxides with Sn or Mg, HSE06's gaps were on average 31% too narrow, and HISS's and DD-PBE0's 12 and 15% off (root mean squares). What follows is of the same method in oxides of In, Ga and Zn alone. We found no measured thermodynamic level or formation energy of this defect in an amorphous film, so those and their trends with composition are unchecked. r²SCAN and HSE06 make H a shallow donor in crystalline ZnO, In₂O₃ and β-Ga₂O₃, as H or muonium is observed to be, while DD-PBE0 and HISS put its (+1/−1) level 0.3 eV under β-Ga₂O₃'s conduction edge. In dense amorphous InGaZnO₄ each method makes the lowest H⁺ stabler than the lowest H⁻ up to the conduction edge, in all eight cells, and in HSE06 no neutral atom was stable at any of 58 sites, as measured carriers and muons imply. A hydroxyl beside two trapped electrons, which was searched after that check, is stabler than the cell's lowest H⁺ at the edge in one of them in DD-PBE0 and HISS, and in none in r²SCAN or HSE06. With no bar set, H⁻'s filled level there (at the 50 or so sites where it stood out from the valence band) was on average 27% shallower in HSE06 than a measured state that grows with H but may be OH's, and 3 to 6% deeper in HISS and DD-PBE0. Five of hydrogen's harmonic wavenumbers in crystalline ZnO and In₂O₃ were 5.3% from measured ones in r²SCAN (root mean square, with the stretches' anharmonicity taken out), which just misses our bar of 5%. HSE06's gap of amorphous InGaZnO₄ is 21% under measured ones, and DD-PBE0's and HISS's are 8 to 9% over.", "diffusion": "Nothing that this method gives for defects in this film has been checked against measurements. Against six measured amorphous oxides with Sn or Mg, HSE06's gaps were on average 31% too narrow, and HISS's and DD-PBE0's 12 and 15% off (root mean squares). What follows is of the same method in oxides of In, Ga and Zn alone. For H⁺ in crystalline In₂O₃, HSE06's diffusivity at 450 °C was 6 times the measured one, within our bar of 30 times, but its activation energy was 44% (0.21 eV) too high, which misses our bar of 25%. In amorphous InGaZnO₄, HSE06's diffusivity (a geometric mean of eight cells) was off from four measured ones by a factor of 12 (from the logarithms' root mean square), within the bar of 30, being about 12 times too low at 100 °C and 19 times too high at 400. Its activation energy was 54% (0.44 eV) over the slope through those four, which misses the bar of 25%, and the other methods' were 46 to 68% over. The search was widened after the first comparison, in which HSE06 had a factor of 14 and 61%. The four are from one study, by way of a later paper's figure, of films rich in H whose ratio we took to be 1:1:1, and don't lie on one line: deuterium's slope up to 200 °C is 0.89 eV, and H's from 300 °C is 1.29. In crystalline ZnO, where we set no bar as measured slopes disagree, HSE06's diffusivity at 300 °C was about 85 times two measured ones, which traps may lower. Models of films' anneals and transistors' drift that were built on like calculations have missed their tests against measurements."}, "density_g/cm³": 6.73, "cells": 6, "the level (+1/−1) between a cell's lowest forms, with H⁻ alone at −1, from the conduction edge, in eV": {"cells": 6, "mean": {"r²SCAN": 0.81, "HSE06": 0.68, "DD-PBE0": 0.32, "HISS": 0.36, "HSE06, relaxed": 0.64}, "standard_deviation": {"r²SCAN": 0.09, "HSE06": 0.08, "DD-PBE0": 0.09, "HISS": 0.1, "HSE06, relaxed": 0.08}, "least": {"r²SCAN": 0.7, "HSE06": 0.57, "DD-PBE0": 0.21, "HISS": 0.22, "HSE06, relaxed": 0.53}, "most": {"r²SCAN": 0.91, "HSE06": 0.76, "DD-PBE0": 0.41, "HISS": 0.48, "HSE06, relaxed": 0.71}}, "the level (+1/−1) between a cell's lowest forms, with the lower of H⁻ and a hydroxyl beside two trapped electrons, from the conduction edge, in eV": {"cells": 6, "mean": {"r²SCAN": 0.4, "HSE06": 0.25, "DD-PBE0": -0.1, "HISS": 0.01, "HSE06, relaxed": 0.2}, "standard_deviation": {"r²SCAN": 0.1, "HSE06": 0.12, "DD-PBE0": 0.12, "HISS": 0.16, "HSE06, relaxed": 0.11}, "least": {"r²SCAN": 0.25, "HSE06": 0.07, "DD-PBE0": -0.28, "HISS": -0.21, "HSE06, relaxed": 0.04}, "most": {"r²SCAN": 0.52, "HSE06": 0.39, "DD-PBE0": 0.06, "HISS": 0.27, "HSE06, relaxed": 0.32}}, "a cell's lowest formation energy at charge +1, with the Fermi level at the conduction edge, in eV": {"cells": 6, "mean": {"r²SCAN": -1.05, "HSE06": -0.93, "DD-PBE0": -0.58, "HISS": -0.67, "HSE06, relaxed": -0.89}, "standard_deviation": {"r²SCAN": 0.13, "HSE06": 0.15, "DD-PBE0": 0.15, "HISS": 0.19, "HSE06, relaxed": 0.15}, "least": {"r²SCAN": -1.21, "HSE06": -1.08, "DD-PBE0": -0.72, "HISS": -0.87, "HSE06, relaxed": -1.04}, "most": {"r²SCAN": -0.84, "HSE06": -0.73, "DD-PBE0": -0.38, "HISS": -0.42, "HSE06, relaxed": -0.7}}, "a cell's lowest formation energy at charge −1 as H⁻, with the Fermi level at the conduction edge, in eV": {"cells": 6, "mean": {"r²SCAN": 0.57, "HSE06": 0.42, "DD-PBE0": 0.06, "HISS": 0.05, "HSE06, relaxed": 0.39}, "standard_deviation": {"r²SCAN": 0.09, "HSE06": 0.05, "DD-PBE0": 0.05, "HISS": 0.05, "HSE06, relaxed": 0.05}, "least": {"r²SCAN": 0.47, "HSE06": 0.39, "DD-PBE0": 0.03, "HISS": 0.0, "HSE06, relaxed": 0.35}, "most": {"r²SCAN": 0.73, "HSE06": 0.51, "DD-PBE0": 0.15, "HISS": 0.11, "HSE06, relaxed": 0.48}}, "the long-range barrier at charge +1, in eV": {"cells": 6, "mean": {"r²SCAN": 1.35, "HSE06": 1.39, "DD-PBE0": 1.4, "HISS": 1.5, "HSE06, relaxed": 1.39}, "standard_deviation": {"r²SCAN": 0.22, "HSE06": 0.23, "DD-PBE0": 0.23, "HISS": 0.23, "HSE06, relaxed": 0.24}, "least": {"r²SCAN": 1.04, "HSE06": 1.09, "DD-PBE0": 1.09, "HISS": 1.14, "HSE06, relaxed": 1.06}, "most": {"r²SCAN": 1.7, "HSE06": 1.71, "DD-PBE0": 1.71, "HISS": 1.78, "HSE06, relaxed": 1.72}}, "D's activation energy from 100 to 400 °C, in eV": {"cells": 6, "mean": {"r²SCAN": 1.26, "HSE06": 1.31, "DD-PBE0": 1.32, "HISS": 1.41, "HSE06, relaxed": 1.31}, "standard_deviation": {"r²SCAN": 0.22, "HSE06": 0.23, "DD-PBE0": 0.23, "HISS": 0.24, "HSE06, relaxed": 0.24}, "least": {"r²SCAN": 0.99, "HSE06": 1.02, "DD-PBE0": 1.02, "HISS": 1.09, "HSE06, relaxed": 1.0}, "most": {"r²SCAN": 1.64, "HSE06": 1.66, "DD-PBE0": 1.66, "HISS": 1.71, "HSE06, relaxed": 1.68}}, "the formation energy at charge +1 at the top of the lowest way of hops across a cell, with the Fermi level at the conduction edge, in eV": {"cells": 6, "mean": {"r²SCAN": 0.3, "HSE06": 0.46, "DD-PBE0": 0.82, "HISS": 0.83, "HSE06, relaxed": 0.5}, "standard_deviation": {"r²SCAN": 0.11, "HSE06": 0.12, "DD-PBE0": 0.12, "HISS": 0.15, "HSE06, relaxed": 0.12}, "least": {"r²SCAN": 0.2, "HSE06": 0.34, "DD-PBE0": 0.7, "HISS": 0.65, "HSE06, relaxed": 0.37}, "most": {"r²SCAN": 0.49, "HSE06": 0.64, "DD-PBE0": 0.99, "HISS": 0.97, "HSE06, relaxed": 0.68}}, "log10 of D, in cm²/s, at 100 °C": {"cells": 6, "mean": {"r²SCAN": -18.5, "HSE06": -18.9, "DD-PBE0": -19.0, "HISS": -20.2, "HSE06, relaxed": -18.8}, "standard_deviation": {"r²SCAN": 2.8, "HSE06": 2.8, "DD-PBE0": 2.8, "HISS": 2.8, "HSE06, relaxed": 2.8}}, "log10 of D, in cm²/s, at 200 °C": {"cells": 6, "mean": {"r²SCAN": -14.9, "HSE06": -15.2, "DD-PBE0": -15.2, "HISS": -16.2, "HSE06, relaxed": -15.1}, "standard_deviation": {"r²SCAN": 2.2, "HSE06": 2.1, "DD-PBE0": 2.1, "HISS": 2.2, "HSE06, relaxed": 2.2}}, "log10 of D, in cm²/s, at 300 °C": {"cells": 6, "mean": {"r²SCAN": -12.5, "HSE06": -12.7, "DD-PBE0": -12.8, "HISS": -13.6, "HSE06, relaxed": -12.6}, "standard_deviation": {"r²SCAN": 1.8, "HSE06": 1.7, "DD-PBE0": 1.7, "HISS": 1.7, "HSE06, relaxed": 1.7}}, "log10 of D, in cm²/s, at 400 °C": {"cells": 6, "mean": {"r²SCAN": -10.9, "HSE06": -11.0, "DD-PBE0": -11.1, "HISS": -11.7, "HSE06, relaxed": -10.9}, "standard_deviation": {"r²SCAN": 1.5, "HSE06": 1.4, "DD-PBE0": 1.4, "HISS": 1.4, "HSE06, relaxed": 1.4}}, "log10 of D at the edge, in cm²/s, at 100 °C": {"cells": 6, "mean": {"r²SCAN": -18.5, "HSE06": -18.9, "DD-PBE0": -21.7, "HISS": -21.4, "HSE06, relaxed": -18.8}, "standard_deviation": {"r²SCAN": 2.8, "HSE06": 2.8, "DD-PBE0": 2.5, "HISS": 2.2, "HSE06, relaxed": 2.8}}, "log10 of D at the edge, in cm²/s, at 200 °C": {"cells": 6, "mean": {"r²SCAN": -14.9, "HSE06": -15.2, "DD-PBE0": -17.2, "HISS": -17.1, "HSE06, relaxed": -15.1}, "standard_deviation": {"r²SCAN": 2.2, "HSE06": 2.1, "DD-PBE0": 2.1, "HISS": 1.8, "HSE06, relaxed": 2.2}}, "log10 of D at the edge, in cm²/s, at 300 °C": {"cells": 6, "mean": {"r²SCAN": -12.5, "HSE06": -12.7, "DD-PBE0": -14.3, "HISS": -14.2, "HSE06, relaxed": -12.6}, "standard_deviation": {"r²SCAN": 1.8, "HSE06": 1.7, "DD-PBE0": 1.8, "HISS": 1.5, "HSE06, relaxed": 1.7}}, "log10 of D at the edge, in cm²/s, at 400 °C": {"cells": 6, "mean": {"r²SCAN": -10.9, "HSE06": -11.0, "DD-PBE0": -12.3, "HISS": -12.3, "HSE06, relaxed": -10.9}, "standard_deviation": {"r²SCAN": 1.5, "HSE06": 1.4, "DD-PBE0": 1.5, "HISS": 1.3, "HSE06, relaxed": 1.4}}, "r²SCAN's_energy_at_charge_+1,_over_its_cell's_mean,_by_the_metals_about_the_O_eV": {"In3": "-0.31, with a standard deviation of 0.26 over the 152 of 152 such O that have a value", "In2W": "0.04, with a standard deviation of 0.33 over the 128 of 134 such O that have a value", "In4": "0.09, with a standard deviation of 0.34 over the 170 of 171 such O that have a value", "InW": "0.12, with a standard deviation of 0.36 over the 100 of 110 such O that have a value", "In3W": "0.21, with a standard deviation of 0.35 over the 42 of 42 such O that have a value", "InW2": "0.37, with a standard deviation of 0.32 over the 11 of 11 such O that have a value"}}